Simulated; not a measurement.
{"formula": "NaP5", "space_group": "Pnma", "property": "infrared spectrum", "method": {"name": "r²SCAN, from the harmonic vibrations at Γ and the Born charges", "program": "dft", "known_error": "In our tests of r²SCAN on 200 measured infrared and Raman lines of 41 crystals, half of the frequencies were within 1.6% and nine in ten within 7%, soft ones worst, but no intensity was compared with a measurement."}, "notes": ["By symmetry, the optical modes are 11Ag + 7B1g + 11B2g + 7B3g, seen in Raman spectra alone; 10B1u + 6B2u + 10B3u, seen in infrared spectra alone; and 7Au, seen in neither.", "Only a few kinds of bond are examined in naming a mode's motion, so it may also stretch others.", "The lines are at their harmonic, transverse frequencies, and a negative one is imaginary. Stability away from Γ wasn't calculated. Intensities are areas, averaged over directions and for a mole of the formula as it's written. A relative one has the largest as 100, and is null where symmetry forbids the line. Brackets give the direction of the field that is absorbed. Only the main shares of the kinetic energy are given.", "The remaining notes are on the crystal's structure and ground state.", "The measured crystal that matches it was made under high pressure, and may be only metastable at normal pressure.", "The gap in r²SCAN is typically 20 to 30% too narrow, by our tests."], "caution": "Some of these results are doubtful; see the notes after them.", "structure": {"cell": {"a": 10.988, "b": 6.54, "c": 7.042}, "sites": [["Na", "4c", 0.0745, 0.25, 0.0948], ["P", "4c", 0.1898, 0.25, 0.479], ["P", "4c", 0.3136, 0.25, 0.9336], ["P", "4c", 0.36, 0.25, 0.6329], ["P", "8d", 0.0827, 0.513, 0.5919]], "relaxed_in": "r²SCAN", "starting_structure": "a measured one from the Crystallography Open Database"}, "values": {"infrared_active_lines": 26, "strongest_line_cm-1": 440, "its_intensity_km_per_mol": 86.3, "total_intensity_km_per_mol": 495, "highest_polar_longitudinal_frequency_cm-1": 489, "lines": [{"frequency_cm-1": -14, "symmetry": "B2u (∥ b)", "relative_intensity": 83, "raman_active": false, "kinetic_energy": "Na 84%, P 16%"}, {"frequency_cm-1": -9, "symmetry": "Au", "relative_intensity": null, "raman_active": false, "kinetic_energy": "Na 97%"}, {"frequency_cm-1": 73, "symmetry": "Au", "relative_intensity": null, "raman_active": false, "kinetic_energy": "P 98%"}, {"frequency_cm-1": 74, "symmetry": "B3g", "relative_intensity": null, "raman_active": true, "kinetic_energy": "Na 95%"}, {"frequency_cm-1": 75, "symmetry": "B1g", "relative_intensity": null, "raman_active": true, "kinetic_energy": "Na 96%"}, {"frequency_cm-1": 85, "symmetry": "B1u (∥ c)", "relative_intensity": 0, "raman_active": false, "kinetic_energy": "P 91%"}, {"frequency_cm-1": 86, "symmetry": "Ag", "relative_intensity": null, "raman_active": true, "kinetic_energy": "P 90%"}, {"frequency_cm-1": 88, "symmetry": "B3u (∥ a)", "relative_intensity": 8, "raman_active": false, "kinetic_energy": "P 88%"}, {"frequency_cm-1": 101, "symmetry": "B3g", "relative_intensity": null, "raman_active": true, "kinetic_energy": "P 99%"}, {"frequency_cm-1": 104, "symmetry": "B2u (∥ b)", "relative_intensity": 8, "raman_active": false, "kinetic_energy": "P 97%"}, {"frequency_cm-1": 106, "symmetry": "B2g", "relative_intensity": null, "raman_active": true, "kinetic_energy": "P 56%, Na 44%"}, {"frequency_cm-1": 110, "symmetry": "Au", "relative_intensity": null, "raman_active": false, "kinetic_energy": "P 99%"}, {"frequency_cm-1": 120, "symmetry": "B1g", "relative_intensity": null, "raman_active": true, "kinetic_energy": "P 99%"}, {"frequency_cm-1": 129, "symmetry": "B3u (∥ a)", "relative_intensity": 4, "raman_active": false, "kinetic_energy": "Na 74%, P 26%"}, {"frequency_cm-1": 131, "symmetry": "B1u (∥ c)", "relative_intensity": 33, "raman_active": false, "kinetic_energy": "P 59%, Na 41%"}, {"frequency_cm-1": 135, "symmetry": "Ag", "relative_intensity": null, "raman_active": true, "kinetic_energy": "Na 89%"}, {"frequency_cm-1": 136, "symmetry": "B1g", "relative_intensity": null, "raman_active": true, "kinetic_energy": "P 97%"}, {"frequency_cm-1": 147, "symmetry": "Ag", "relative_intensity": null, "raman_active": true, "kinetic_energy": "Na 65%, P 35%"}, {"frequency_cm-1": 150, "symmetry": "B3g", "relative_intensity": null, "raman_active": true, "kinetic_energy": "P 97%"}, {"frequency_cm-1": 150, "symmetry": "B2g", "relative_intensity": null, "raman_active": true, "kinetic_energy": "P 74%, Na 26%"}, {"frequency_cm-1": 151, "symmetry": "Au", "relative_intensity": null, "raman_active": false, "kinetic_energy": "P 100%"}, {"frequency_cm-1": 156, "symmetry": "B3u (∥ a)", "relative_intensity": 3, "raman_active": false, "kinetic_energy": "P 75%, Na 25%"}, {"frequency_cm-1": 159, "symmetry": "B2g", "relative_intensity": null, "raman_active": true, "kinetic_energy": "Na 74%, P 26%"}, {"frequency_cm-1": 163, "symmetry": "B1u (∥ c)", "relative_intensity": 65, "raman_active": false, "kinetic_energy": "P 67%, Na 33%"}, {"frequency_cm-1": 168, "symmetry": "B3u (∥ a)", "relative_intensity": 20, "raman_active": false, "kinetic_energy": "P 65%, Na 35%"}, {"frequency_cm-1": 171, "symmetry": "B2u (∥ b)", "relative_intensity": 19, "raman_active": false, "kinetic_energy": "P 100%"}, {"frequency_cm-1": 188, "symmetry": "B1u (∥ c)", "relative_intensity": 2, "raman_active": false, "kinetic_energy": "Na 78%, P 22%"}, {"frequency_cm-1": 188, "symmetry": "Ag", "relative_intensity": null, "raman_active": true, "kinetic_energy": "P 97%"}, {"frequency_cm-1": 195, "symmetry": "B2u (∥ b)", "relative_intensity": 8, "raman_active": false, "kinetic_energy": "P 100%"}, {"frequency_cm-1": 195, "symmetry": "B1u (∥ c)", "relative_intensity": 17, "raman_active": false, "kinetic_energy": "P 77%, Na 23%"}, {"frequency_cm-1": 195, "symmetry": "B2g", "relative_intensity": null, "raman_active": true, "kinetic_energy": "P 51%, Na 49%"}, {"frequency_cm-1": 203, "symmetry": "Au", "relative_intensity": null, "raman_active": false, "kinetic_energy": "P 100%"}, {"frequency_cm-1": 220, "symmetry": "B2g", "relative_intensity": null, "raman_active": true, "kinetic_energy": "P 98%"}, {"frequency_cm-1": 221, "symmetry": "B3u (∥ a)", "relative_intensity": 24, "raman_active": false, "kinetic_energy": "P 79%, Na 21%"}, {"frequency_cm-1": 235, "symmetry": "B3g", "relative_intensity": null, "raman_active": true, "kinetic_energy": "P 100%"}, {"frequency_cm-1": 237, "symmetry": "B1g", "relative_intensity": null, "raman_active": true, "kinetic_energy": "P 100%"}, {"frequency_cm-1": 248, "symmetry": "Ag", "relative_intensity": null, "raman_active": true, "kinetic_energy": "P 74%, Na 26%"}, {"frequency_cm-1": 261, "symmetry": "B3u (∥ a)", "relative_intensity": 65, "raman_active": false, "kinetic_energy": "P 81%, Na 19%"}, {"frequency_cm-1": 268, "symmetry": "B1u (∥ c)", "relative_intensity": 0, "raman_active": false, "kinetic_energy": "P 100%"}, {"frequency_cm-1": 279, "symmetry": "Ag", "relative_intensity": null, "raman_active": true, "kinetic_energy": "P 94%"}, {"frequency_cm-1": 281, "symmetry": "B2g", "relative_intensity": null, "raman_active": true, "kinetic_energy": "P 96%"}, {"frequency_cm-1": 389, "symmetry": "Ag", "relative_intensity": null, "raman_active": true, "kinetic_energy": "P 100%", "motion": "stretches P–P"}, {"frequency_cm-1": 390, "symmetry": "B3g", "relative_intensity": null, "raman_active": true, "kinetic_energy": "P 100%", "motion": "stretches P–P"}, {"frequency_cm-1": 391, "symmetry": "B1g", "relative_intensity": null, "raman_active": true, "kinetic_energy": "P 100%", "motion": "stretches P–P"}, {"frequency_cm-1": 391, "symmetry": "B2g", "relative_intensity": null, "raman_active": true, "kinetic_energy": "P 99%", "motion": "stretches P–P"}, {"frequency_cm-1": 394, "symmetry": "B3u (∥ a)", "relative_intensity": 0, "raman_active": false, "kinetic_energy": "P 100%", "motion": "stretches P–P"}, {"frequency_cm-1": 407, "symmetry": "B1u (∥ c)", "relative_intensity": 2, "raman_active": false, "kinetic_energy": "P 100%", "motion": "stretches P–P"}, {"frequency_cm-1": 412, "symmetry": "B2u (∥ b)", "relative_intensity": 9, "raman_active": false, "kinetic_energy": "P 100%", "motion": "stretches P–P"}, {"frequency_cm-1": 413, "symmetry": "Au", "relative_intensity": null, "raman_active": false, "kinetic_energy": "P 100%", "motion": "stretches P–P"}, {"frequency_cm-1": 421, "symmetry": "B1g", "relative_intensity": null, "raman_active": true, "kinetic_energy": "P 100%", "motion": "stretches P–P"}, {"frequency_cm-1": 422, "symmetry": "B1u (∥ c)", "relative_intensity": 0, "raman_active": false, "kinetic_energy": "P 99%", "motion": "stretches P–P"}, {"frequency_cm-1": 425, "symmetry": "B3u (∥ a)", "relative_intensity": 21, "raman_active": false, "kinetic_energy": "P 100%", "motion": "stretches P–P"}, {"frequency_cm-1": 426, "symmetry": "Au", "relative_intensity": null, "raman_active": false, "kinetic_energy": "P 100%", "motion": "stretches P–P"}, {"frequency_cm-1": 426, "symmetry": "B3g", "relative_intensity": null, "raman_active": true, "kinetic_energy": "P 100%", "motion": "stretches P–P"}, {"frequency_cm-1": 429, "symmetry": "B2u (∥ b)", "relative_intensity": 9, "raman_active": false, "kinetic_energy": "P 100%", "motion": "stretches P–P"}, {"frequency_cm-1": 432, "symmetry": "B2g", "relative_intensity": null, "raman_active": true, "kinetic_energy": "P 100%", "motion": "stretches P–P"}, {"frequency_cm-1": 432, "symmetry": "Ag", "relative_intensity": null, "raman_active": true, "kinetic_energy": "P 100%", "motion": "stretches P–P"}, {"frequency_cm-1": 439, "symmetry": "Ag", "relative_intensity": null, "raman_active": true, "kinetic_energy": "P 100%", "motion": "stretches P–P"}, {"frequency_cm-1": 440, "symmetry": "B1u (∥ c)", "relative_intensity": 100, "raman_active": false, "kinetic_energy": "P 100%", "motion": "stretches P–P"}, {"frequency_cm-1": 448, "symmetry": "Ag", "relative_intensity": null, "raman_active": true, "kinetic_energy": "P 100%", "motion": "stretches P–P"}, {"frequency_cm-1": 448, "symmetry": "B2g", "relative_intensity": null, "raman_active": true, "kinetic_energy": "P 100%", "motion": "stretches P–P"}, {"frequency_cm-1": 462, "symmetry": "B3u (∥ a)", "relative_intensity": 3, "raman_active": false, "kinetic_energy": "P 100%", "motion": "stretches P–P"}, {"frequency_cm-1": 464, "symmetry": "B3g", "relative_intensity": null, "raman_active": true, "kinetic_energy": "P 100%", "motion": "stretches P–P"}, {"frequency_cm-1": 465, "symmetry": "B1g", "relative_intensity": null, "raman_active": true, "kinetic_energy": "P 100%", "motion": "stretches P–P"}, {"frequency_cm-1": 473, "symmetry": "B2g", "relative_intensity": null, "raman_active": true, "kinetic_energy": "P 99%", "motion": "stretches P–P"}, {"frequency_cm-1": 480, "symmetry": "B3u (∥ a)", "relative_intensity": 68, "raman_active": false, "kinetic_energy": "P 100%", "motion": "stretches P–P"}, {"frequency_cm-1": 485, "symmetry": "B2g", "relative_intensity": null, "raman_active": true, "kinetic_energy": "P 100%", "motion": "stretches P–P"}, {"frequency_cm-1": 489, "symmetry": "B1u (∥ c)", "relative_intensity": 2, "raman_active": false, "kinetic_energy": "P 100%", "motion": "stretches P–P"}, {"frequency_cm-1": 497, "symmetry": "Ag", "relative_intensity": null, "raman_active": true, "kinetic_energy": "P 100%", "motion": "stretches P–P"}]}, "ground_state": {"method": "r²SCAN", "program": "dft", "energy_above_hull_meV_per_atom": 10, "magnetic_order": "none"}, "notes_on_the_results": {"notes": ["The second strongest line, at 14i cm⁻¹, is 83% as strong as the strongest, so a small error could make them change places.", "The Born charges, as means over directions and each element's atoms, are 1.31 for Na and −0.26 for P. A line's dipole needn't follow from the mean Born charges, since their principal values run from −1.62 to 0.95 for P.", "The lowest vibration at Γ, at 14i cm⁻¹, is too near zero to tell whether the crystal would distort."]}, "run_times": {"this_property": ["r²SCAN DFPT Γ-point phonons, permittivity and Born charges with their ground state (24 atoms, 36 k-points, 168-point k-mesh for the density and further k-points of its own for the field's response): 3.5 min on 16 vCPUs (Intel Xeon).", "r²SCAN DFPT Γ-point phonons with their ground state (24 atoms, 120 k-points): 3.0 min on 16 vCPUs (Intel Xeon).", "Together these used 1.7 vCPU-hours."]}}